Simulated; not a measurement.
{"formula": "CdS", "space_group": "F-43m", "property": "the elastic constants, and the bulk, shear and Young's moduli", "method": {"name": "small strains, starting from the crystal as relaxed in LDA", "program": "our DFT code", "run_in": "LDA", "as_run": ["Our DFT code strained the relaxed crystal, in LDA."], "in_general": "The cell is strained slightly along each independent direction, its atoms are relaxed, and the elastic constants are read from the stresses, in the ground state's own method and magnetic order. The moduli are Hill's means for a dense polycrystal at 0 K. They say how a perfect crystal gives at first, and nothing of when it yields or breaks. Our DFT code, VASP or ABINIT gives the forces and stresses, and our own scripts fit the constants to them. Outside our DFT code they also relax the atoms, and they correct VASP's stress for its cutoff."}, "notes": ["Our DFT code strained the relaxed crystal, in LDA."], "structure": {"cell": {"a": 5.758}, "sites": [["Cd", "4a", 0, 0, 0], ["S", "4c", 0.25, 0.25, 0.25]], "relaxed_in": "LDA", "starting_structure": "a measured one from the Crystallography Open Database"}, "values": {"bulk_modulus_in_GPa": 68, "shear_modulus_in_GPa": 19, "Young's_modulus_in_GPa": 51}, "notes_on_the_results": {"notes": ["Elastic constants in GPa (atoms relaxed under strains of about 1%): C₁₁ = 81.5, C₁₂ = 61.0, C₄₄ = 27.7.", "A polycrystal, by Hill's mean: bulk modulus 67.9 GPa, shear modulus 18.6 GPa, Young's modulus 51.1 GPa, Poisson's ratio 0.37."]}, "run_times": {"this_calculation": ["Our DFT code, LDA relaxation in a fixed cell for the elastic constants, 2 runs (2 atoms, 10×10×10 k-mesh, 3 steps): 16 s each on 4 vCPUs (Intel Xeon)."]}}